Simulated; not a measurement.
{"formula": "Sr2Au2Zn3", "space_group": "C2/m", "property": "optical response and colour of a metal", "method": {"name": "r²SCAN", "program": "dft", "known_error": "In our tests on 21 metals, its reflectance near 633 nm missed the measured one by 4 percentage points in the median, but by 19 to 28 in copper, TiN and AuAl₂, and in an earlier test by 38 in VN."}, "notes": ["The spectrum is that of independent particles, without local fields or spin–orbit coupling. The free electrons' damping isn't calculated, but taken as 0.1 eV. The transitions between bands are smeared by 0.1 eV, and their lifetimes, which would smooth peaks and dips, are left out.", "A reflectance is a flat surface's at normal incidence, and the colour is that of its mirror reflection in daylight. They and ε are means over polarisations. The film is free-standing and has that mean ε, and the sunlight is AM1.5G. The sphere is far smaller than the wavelength, and a value for a range is a mean over photon energy.", "r²SCAN puts the filled d bands of Au too high, so any transitions from them begin too low, in a true metal by some tenths of an eV.", "The lowest plasmon is taken as the first energy at which ε₁ rises through zero with an ε₂ under 2, or under 5 if that zero is sharp. The strongest peak of energy loss can lie far higher. Over 8 eV ε₁ often grazes zero, so the plasmon can be many eV wide, and another zero could have counted. Its energy hasn't been tested against measurement."], "values": {"unscreened_plasma_energy_of_free_electrons_eV": 4.65, "least_unscreened_plasma_energy_over_polarisations_eV": 3.53, "polarisation_of_plasmon_and_onset": "in the direction in which the crystal conducts best", "lowest_plasmon_eV": 9.02, "interband_onset_eV": null, "reflectance_percent": {"450 nm": 61, "550 nm": 61, "633 nm": 63, "650 nm": 63}, "permittivity_at_633_nm": {"ε1": -9.4, "ε2": 15}, "interband_ε2": {"0.5 eV": 54, "0.75 eV": 51, "1 eV": 42, "1.25 eV": 31, "1.5 eV": 20, "2 eV": 14, "3 eV": 5.6, "5 eV": 3.7}, "plasmonic_quality_−ε1/ε2_at_633_nm": 0.64, "colour_CIELAB": {"L*": 83, "a*": 1, "b*": 0, "C*": 1}, "sunlight_absorbed_by_an_opaque_piece_percent": 33, "daylight_through_a_10_nm_film_percent": 30, "width_of_hyperbolic_range_eV": 0.0, "absorption_of_a_small_sphere_in_water_um2_per_um3": {"400 to 700 nm": 23, "700 to 1350 nm": 5.3}, "mean_interband_ε2_from_800_to_2500_nm": 39}, "structure": {"cell": {"a": 11.243, "b": 4.246, "c": 7.555, "beta": 117.31}, "sites": [["Sr", "4i", 0.3663, 0, 0.2376], ["Au", "4i", 0.36, 0, 0.7936], ["Zn", "2a", 0, 0, 0], ["Zn", "4i", 0.1492, 0, 0.4286]], "relaxed_in": "r²SCAN", "starting_structure": "a calculated one from the Alexandria database"}, "ground_state": {"method": "r²SCAN", "program": "dft", "energy_above_hull_meV_per_atom": 66, "magnetic_order": "none"}, "notes_on_the_results": {"notes": ["The free electrons' plasma energy is 4.65 eV (5.4 along b, 4.8 at 38° from c and 3.5 at 11° from a). The plasmon is given for light polarised in the direction in which the crystal conducts best. With the transitions between bands, the lowest plasmon lies at 9.02 eV, where that polarisation's ε₁ rises through zero and ε₂, with the free electrons' part, is 1.5.", "For light polarised in the direction in which the crystal conducts best, the ε₂ of the transitions between bands is already over 1 at 0.3 eV, the lowest energy that is looked at, so no onset is given. A clear window, in which it stays under 1 just above the plasmon, is looked for only where the plasmon lies under 5 eV.", "At 633 nm, by axis, ε is −14 + 16i along b, −9.6 + 17i perpendicular to the ab plane and −4.0 + 11i along a. Depending on the polarisation, the reflectance runs from 53 to 71%, a contrast of 18 points.", "Between 0.5 and 5 eV, a small sphere of it in water absorbs with its most prominent peak at 4.15 eV, where its cross-section for each volume is 111 μm² per μm³ and ε is −3.3 + 3.2i for the polarisation that absorbs most. The sphere's plasmon needs ε₁ near −3.5 and a small ε₂.", "From 3.15 eV to 6.99 eV, ε₁ is negative for one polarisation and positive for another. But to count as hyperbolic it has to be larger in size than ε₂ in both, and no such range is 0.05 eV wide. Within that stretch it comes nearest at 5.40 eV, where ε is −2.0 + 3.2i at 42° from c and 1.7 + 4.0i at 15° from a."]}, "run_times": {"this_property": ["r²SCAN single point with independent-particle optics (7 atoms, 400 k-points, 200-point k-mesh for the optics, 104 bands, k·p interpolation between the k-points): 61 s on 4 vCPUs (AMD EPYC)."]}}